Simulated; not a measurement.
{"formula": "HfTiRu2", "space_group": "Fm-3m", "property": "Mössbauer parameters", "of": {"nucleus": "99Ru"}, "method": {"name": "r²SCAN", "program": "dft", "known_error": "In our tests its isomer shifts missed 11 measured ones by 0.06 mm/s on average, of a range of 1.9."}, "notes": ["The parameters are for atoms at rest. Velocities are for the γ ray of 89.4 keV.", "The isomer shift is against Ru metal, from the density at the nucleus by a straight line that is fitted to the measured shifts of 11 sites. Four of those are complex ions, which we calculated in salts of our own choice.", "The values leave out spin–orbit coupling."], "values": {"sites": {"Ru": {"isomer_shift_mm_per_s": -0.05, "quadrupole_coupling_mm_per_s": 0}}}, "structure": {"cell": {"a": 6.305}, "sites": [["Hf", "4a", 0, 0, 0], ["Ti", "4b", 0.5, 0.5, 0.5], ["Ru", "8c", 0.25, 0.25, 0.25]], "relaxed_in": "r²SCAN", "starting_structure": "a calculated one from the Alexandria database"}, "ground_state": {"method": "r²SCAN", "program": "dft", "energy_above_hull_meV_per_atom": 35, "magnetic_order": "none"}, "notes_on_the_results": {"notes": ["By Löwdin's projections, Ru's d orbitals hold 7.43 electrons. These counts move charge from anions to cations, so they compare only between sites with like neighbours, and to about 0.03 electron."]}, "run_times": {"this_property": ["r²SCAN single point with electric field gradients, 2 runs (4 atoms): 14 s (18×18×18 k-mesh) and 31 s (25×25×25 k-mesh) on 4 vCPUs (AMD EPYC).", "r²SCAN single point (4 atoms, 15×15×15 k-mesh): 12 s on 4 vCPUs (AMD EPYC).", "Together these used 3.8 vCPU-minutes."]}}